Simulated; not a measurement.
{"material": "ZrO2 with Dy on 6.25% of the cation sites and compensating vacancies on 1.56% of the O sites, stress-free", "series": ["ZrO2 with 2 X on cation sites and 1 anion vacancy, in a cell of 32 formula units, stress-free: the element X changes", "Fluorite oxides with 2 Dy on cation sites and 1 anion vacancy, in a cell of 32 formula units, stress-free: the host changes", "ZrO2 with 2n Dy on cation sites and n anion vacancies, in a cell of 32 formula units, stress-free: the number n changes"], "method": "Plane-wave PAW DFT in our DFT code, with static nuclei, in a neutral periodic cell of 32 formula units, Zr30Dy2O63. Structures were searched with the learned potential PET-MAD, which also proposed the steps, and relaxed on r²SCAN+rVV10's forces at the k-point (¼, ¼, ¼). Values in r²SCAN, PBEsol and LDA are each relaxed again in that functional, on its own lattice, and HSE06's are single points on the r²SCAN+rVV10 structures. Energies, gaps and charges are taken on four k-points that include Γ, after a search for lower electronic states, which also tries spin in the main method, and in the others if the gap is narrow. A gap is between the last filled and the first empty level there, a defect's included. The smooth cutoff is centred at 570 eV, or 510 eV in HSE06. The cell's edges are free and its angles held, but for the monoclinic phase's own. The polar phase's long axis is a, its polar and spacer layers alternate along b, and its polar axis is c. Space groups are those of the pure oxides. Each phase was tested for a plateau by relaxing its atoms further, towards 0.001 eV/Å, and then its cell if they moved, and any fall of over 0.5 meV per formula unit was kept. The cations are in one fixed quasi-random arrangement. The 4f shell of Dy is held in the core. Coordinations are Hoppe's effective ones, with their weighted bond lengths. PET-MAD tried each compensating vacancy or guest anion on each site in turn, separately in each stress-free phase. The search for the tetragonal phase leans against forms in which Hf and Zr lose their eighth bond, and of two searches for a sevenfold phase, one that keeps it whole is preferred to one that half collapses. Two cells' levels are lined up by the mean electrostatic potential at their O atoms. There is no vibrational, surface or interface energy.", "known_errors": ["The checks against measurements give mean differences, for r²SCAN+rVV10 unless another method is named. Our marks were set beforehand. A value's is in brackets, and changes between compositions or stresses have to be within 50% of their size, with 80% going the right way.", "The polar phase's lattice constants, against measured ones of HfO2 with Ce, Y or Zr and of ZrO2: 0.6% off on 16 values (mark 1%). This met our marks.", "The HSE06 gap, against a film of Hf0.5Zr0.5O2: 6% too high on 1 value (mark 10%). This met our marks.", "The tetragonal phase's energy over the monoclinic's at 0 K, against the heats of that change in hot HfO2 and ZrO2: 28% too high on 2 values (mark 30%); the change is 98% off. This missed our marks.", "Whether the dopants with which one lab found a high remanent polarisation (Y, La, Sr, Ba, Nd, Sm and Er) favour polar over monoclinic HfO2, at 6.25%, more than those with a low one (Al, Ga, In, Mg, Co and Ni): 42 of 42 pairs go the right way. This met our marks. The order within either group wasn't tested.", "Which way HfO2's phases move with more Y, Sr, Ba, Mg or Ce, against experiment: 5 of 6 go the right way. This met our marks. The wrong one is Mg's.", "Other dopants weren't checked, nor the effects of vacancies or strain.", "VASP's r²SCAN+rVV10 differs by 6% on 23 energies (of 36 meV per formula unit on average).", "In undoped crystals, on 33 energies (of 47 meV per formula unit on average), the differences from the RPA are 6% for r²SCAN+rVV10, 33% for r²SCAN, 13% for PBEsol, 35% for LDA and 50% for HSE06.", "A doped cell's stress-free phases are searched twice, the second time harder. So a lower form may remain.", "Another quasi-random arrangement of the dopants changed 84 energies between phases by 24% on average, and 28 meV per formula unit at most."], "energy_over_the_polar_phase_meV_per_formula_unit": {"monoclinic (P2₁/c)": {"r²SCAN+rVV10": -24.9, "r²SCAN": -42.0, "PBEsol": -43.4, "LDA": -29.0, "HSE06": -55.6, "methods_agree_on_the_sign": "yes"}, "antipolar orthorhombic (Pbca)": {"r²SCAN+rVV10": -8.8, "r²SCAN": -5.2, "PBEsol": -6.5, "LDA": -8.4, "HSE06": -2.6, "methods_agree_on_the_sign": "yes"}, "tetragonal (P4₂/nmc)": {"r²SCAN+rVV10": -3.1, "r²SCAN": 3.6, "PBEsol": -2.6, "LDA": -22.9, "HSE06": 4.2, "methods_agree_on_the_sign": "no"}}, "lowest_of_these": {"r²SCAN+rVV10": "monoclinic", "r²SCAN": "monoclinic", "PBEsol": "monoclinic", "LDA": "monoclinic", "HSE06": "monoclinic"}, "r²SCAN+rVV10_over_the_polar_phase_in_two_other_quasi_random_arrangements_searched_once_meV_per_formula_unit": [{"monoclinic": -26.3, "antipolar": -10.6, "tetragonal": -6.0}, {"monoclinic": -25.0, "antipolar": -9.1, "tetragonal": -4.5}], "changes": {"from": "ZrO2, stress-free", "the monoclinic (P2₁/c) phase's energy over the polar phase's, in meV per formula unit": {"r²SCAN+rVV10": 9.3, "r²SCAN": 8.4, "PBEsol": 9.3, "LDA": 10.5, "HSE06": 7.1, "methods_agree_on_the_sign": "yes"}, "the antipolar orthorhombic (Pbca) phase's energy over the polar phase's, in meV per formula unit": {"r²SCAN+rVV10": 5.0, "r²SCAN": 4.8, "PBEsol": 4.7, "LDA": 4.8, "HSE06": 4.8, "methods_agree_on_the_sign": "yes"}, "the tetragonal (P4₂/nmc) phase's energy over the polar phase's, in meV per formula unit": {"r²SCAN+rVV10": -29.9, "r²SCAN": -26.8, "PBEsol": -28.6, "LDA": -33.0, "HSE06": -27.5, "methods_agree_on_the_sign": "yes"}, "the polar phase's gap, in eV": {"r²SCAN+rVV10": -0.68, "r²SCAN": -0.61, "PBEsol": -0.54, "LDA": -0.6, "HSE06": -0.7, "methods_agree_on_the_sign": "yes"}, "the polar phase's last filled and first empty levels, in eV": {"HSE06": [0.0, -0.7]}}, "phases": {"polar orthorhombic (Pca2₁)": {"search": "PET-MAD relaxed 91 starts, of which 91 kept this phase, and r²SCAN+rVV10 refined 18.", "r²SCAN+rVV10": {"a_b_c_A": [5.283, 5.077, 5.112], "volume_per_cation_site_A3": 34.28, "by_element": {"Dy": {"coordination": 6.4, "bond_A": 2.273, "bader_charge_e": 2.19}, "Zr": {"coordination": 6.6, "bond_A": 2.144, "bader_charge_e": 2.69}, "O": {"coordination": 3.4, "bond_A": 2.148, "bader_charge_e": -1.35}}, "mean_anion_shifts_from_fluorite_A": {"tetragonal_along_a": 0.346, "polar_along_c": 0.27, "antipolar_along_c": 0.263}, "rms_shift_from_the_pure_phase_A": 0.1}, "r²SCAN": {"a_b_c_A": [5.298, 5.089, 5.126]}, "PBEsol": {"a_b_c_A": [5.268, 5.067, 5.1]}, "LDA": {"a_b_c_A": [5.223, 5.032, 5.06]}, "gap_eV": {"r²SCAN+rVV10": 3.72, "r²SCAN": 3.79, "PBEsol": 3.33, "LDA": 3.3, "HSE06": 4.82}, "lowest_sites_found": [{"what": "anion vacancy", "bonded_sites": ["Dy", "Zr", "Zr"], "nearest_dopant_A": 2.0}]}, "monoclinic (P2₁/c)": {"search": "PET-MAD relaxed 91 starts, of which 91 kept this phase, and r²SCAN+rVV10 refined 14.", "r²SCAN+rVV10": {"a_b_c_A": [5.326, 5.168, 5.232], "angles_deg": [90.0, 90.0, 99.1], "volume_per_cation_site_A3": 35.54, "by_element": {"Dy": {"coordination": 6.8, "bond_A": 2.28, "bader_charge_e": 2.2}, "Zr": {"coordination": 6.6, "bond_A": 2.139, "bader_charge_e": 2.68}, "O": {"coordination": 3.4, "bond_A": 2.145, "bader_charge_e": -1.34}}}, "r²SCAN": {"a_b_c_A": [5.356, 5.188, 5.231], "angles_deg": [90.0, 90.0, 99.3]}, "PBEsol": {"a_b_c_A": [5.322, 5.164, 5.215], "angles_deg": [90.0, 90.0, 99.5]}, "LDA": {"a_b_c_A": [5.27, 5.122, 5.184], "angles_deg": [90.0, 90.0, 99.5]}, "gap_eV": {"r²SCAN+rVV10": 4.04, "r²SCAN": 4.09, "PBEsol": 3.6, "LDA": 3.56, "HSE06": 5.14}, "last_filled_and_first_empty_levels'_shifts_from_the_polar_phase_eV": {"HSE06": [0.02, 0.34]}, "lowest_sites_found": [{"what": "anion vacancy", "bonded_sites": ["Zr", "Zr", "Zr"], "nearest_dopant_A": 3.6}]}, "antipolar orthorhombic (Pbca)": {"search": "PET-MAD relaxed 91 starts, of which 91 kept this phase, and r²SCAN+rVV10 refined 11.", "r²SCAN+rVV10": {"a_b_c_A": [5.274, 5.05, 5.113], "volume_per_cation_site_A3": 34.04, "by_element": {"Dy": {"coordination": 6.4, "bond_A": 2.27, "bader_charge_e": 2.19}, "Zr": {"coordination": 6.7, "bond_A": 2.147, "bader_charge_e": 2.69}, "O": {"coordination": 3.4, "bond_A": 2.15, "bader_charge_e": -1.35}}}, "r²SCAN": {"a_b_c_A": [5.283, 5.063, 5.128]}, "PBEsol": {"a_b_c_A": [5.26, 5.04, 5.101]}, "LDA": {"a_b_c_A": [5.222, 5.004, 5.06]}, "gap_eV": {"r²SCAN+rVV10": 3.82, "r²SCAN": 3.89, "PBEsol": 3.42, "LDA": 3.38, "HSE06": 4.92}, "last_filled_and_first_empty_levels'_shifts_from_the_polar_phase_eV": {"HSE06": [-0.1, -0.01]}, "lowest_sites_found": [{"what": "anion vacancy", "bonded_sites": ["Dy", "Zr", "Zr"], "nearest_dopant_A": 2.0}]}, "tetragonal (P4₂/nmc)": {"search": "PET-MAD relaxed 91 starts, of which 91 kept this phase, and r²SCAN+rVV10 refined 12.", "r²SCAN+rVV10": {"a_b_c_A": [5.184, 5.099, 5.106], "volume_per_cation_site_A3": 33.73, "by_element": {"Dy": {"coordination": 7.7, "bond_A": 2.325, "bader_charge_e": 2.22}, "Zr": {"coordination": 6.8, "bond_A": 2.158, "bader_charge_e": 2.69}, "O": {"coordination": 3.4, "bond_A": 2.167, "bader_charge_e": -1.35}}, "rms_shift_from_the_pure_phase_A": 0.12, "share_of_Hf_and_Zr_with_eight_bonds_of_those_that_vacancies_allow": 0.99}, "r²SCAN": {"a_b_c_A": [5.209, 5.11, 5.116]}, "PBEsol": {"a_b_c_A": [5.16, 5.085, 5.093]}, "LDA": {"a_b_c_A": [5.097, 5.046, 5.056]}, "gap_eV": {"r²SCAN+rVV10": 4.52, "r²SCAN": 4.54, "PBEsol": 3.95, "LDA": 3.89, "HSE06": 5.64}, "last_filled_and_first_empty_levels'_shifts_from_the_polar_phase_eV": {"HSE06": [-0.13, 0.69]}, "lowest_sites_found": [{"what": "anion vacancy", "bonded_sites": ["Zr", "Zr", "Zr", "Zr"], "nearest_dopant_A": 4.0}]}, "non-polar orthorhombic (Pbcn)": {"search": "PET-MAD relaxed 163 starts, of which 24 kept this phase, and r²SCAN+rVV10 refined 4.", "not_found": "In r²SCAN+rVV10 it relaxed to a structure nearer to the tetragonal phase. It ended 0.11 Å rms from the pure tetragonal phase, with 0 atoms over 0.7 Å from its sites, and 6% of the way to the polar phase. That end lies at +8.7 meV per formula unit from the polar phase."}}, "r²SCAN+rVV10_structure_of_the_polar_phase": {"cell_A": [[10.566, 0.0, 0.0], [0.0, 10.154, 0.0], [0.0, 0.0, 10.225]], "fractional_positions": {"Dy": "0.0117 0.0047 0.0030; 0.2355 0.5124 0.2579", "Zr": "0.0149 0.0089 0.4983; 0.9828 0.2444 0.2505; 0.9820 0.2420 0.7504; 0.0154 0.5088 0.0002; 0.0142 0.5089 0.5029; 0.9852 0.7417 0.2494; 0.9836 0.7397 0.7497; 0.2355 0.0125 0.2533; 0.2326 0.0053 0.7457; 0.2592 0.2320 0.9825; 0.2637 0.2405 0.5024; 0.2342 0.5085 0.7497; 0.2650 0.7421 0.9985; 0.2651 0.7452 0.5026; 0.5152 0.0078 0.0028; 0.5162 0.0058 0.5033; 0.5025 0.2373 0.2592; 0.4864 0.2418 0.7516; 0.5136 0.5100 0.9959; 0.5123 0.5121 0.4959; 0.4850 0.7448 0.2486; 0.4848 0.7414 0.7500; 0.7403 0.0069 0.2498; 0.7346 0.0077 0.7519; 0.7644 0.2435 0.0003; 0.7666 0.2420 0.5020; 0.7328 0.5115 0.2490; 0.7326 0.5084 0.7472; 0.7666 0.7385 0.9957; 0.7657 0.7428 0.4999", "O": "0.1435 0.1517 0.1280; 0.1158 0.1478 0.3755; 0.1325 0.1431 0.6231; 0.1207 0.1476 0.8674; 0.0684 0.4044 0.1754; 0.1752 0.4065 0.4446; 0.0639 0.4115 0.6869; 0.1872 0.4109 0.9371; 0.1284 0.6543 0.1225; 0.1141 0.6470 0.3792; 0.1352 0.6432 0.6261; 0.1154 0.6394 0.8735; 0.0708 0.9129 0.1991; 0.1878 0.9163 0.4361; 0.0661 0.9075 0.6773; 0.1884 0.9038 0.9200; 0.3861 0.1400 0.1262; 0.3708 0.1108 0.3760; 0.3860 0.1087 0.6252; 0.3667 0.0998 0.8735; 0.4139 0.3569 0.4011; 0.3164 0.3390 0.6801; 0.4272 0.3423 0.9286; 0.3869 0.6105 0.1233; 0.3709 0.6204 0.3812; 0.3834 0.6050 0.6268; 0.3655 0.6076 0.8741; 0.3223 0.8525 0.1719; 0.4329 0.8474 0.4263; 0.3204 0.8411 0.6775; 0.4377 0.8398 0.9293; 0.6389 0.1422 0.1286; 0.6200 0.1406 0.3810; 0.6360 0.1437 0.6292; 0.6115 0.1429 0.8795; 0.5538 0.4079 0.1724; 0.6713 0.4017 0.4204; 0.5646 0.4063 0.6711; 0.6782 0.4069 0.9235; 0.6339 0.6434 0.1244; 0.6153 0.6442 0.3741; 0.6323 0.6424 0.6226; 0.6166 0.6435 0.8728; 0.5676 0.9141 0.1820; 0.6840 0.9080 0.4285; 0.5671 0.9083 0.6792; 0.6822 0.9106 0.9317; 0.8806 0.1153 0.1322; 0.8661 0.1067 0.3788; 0.8847 0.1064 0.6257; 0.8588 0.1128 0.8726; 0.8126 0.3466 0.1782; 0.9274 0.3443 0.4281; 0.8165 0.3429 0.6762; 0.9337 0.3393 0.9312; 0.8824 0.6062 0.1243; 0.8633 0.6063 0.3742; 0.8823 0.6068 0.6249; 0.8639 0.5978 0.8735; 0.8213 0.8442 0.1727; 0.9326 0.8404 0.4305; 0.8151 0.8407 0.6785; 0.9280 0.8280 0.9220"}}, "run_times": ["one phase's search with PET-MAD, and its r²SCAN+rVV10 relaxations in our DFT code, 20 runs (95 atoms): 405 to 1,871 s each on 8 vCPUs (AMD EPYC).", "tighter r²SCAN+rVV10 relaxations of the phases in our DFT code, 12 runs (95 atoms): 38 to 237 s each on 8 vCPUs (AMD EPYC, Intel Xeon).", "r²SCAN+rVV10 single points in our DFT code, with a search for lower electronic states and Bader charges (95 atoms): 698 s on 16 vCPUs (AMD EPYC).", "the phases, bands and saddle relaxed again in r²SCAN, in our DFT code, with steps from PET-MAD (95 atoms): 2,118 s on 8 vCPUs (AMD EPYC).", "tighter r²SCAN relaxations of the phases in our DFT code (95 atoms): 391 s on 8 vCPUs (Intel Xeon).", "r²SCAN single points in our DFT code, with a search for lower electronic states (95 atoms): 406 s on 16 vCPUs (Intel Xeon).", "the phases, bands and saddle relaxed again in PBEsol, in our DFT code, with steps from PET-MAD (95 atoms): 1,044 s on 8 vCPUs (AMD EPYC).", "tighter PBEsol relaxations of the phases in our DFT code (95 atoms): 246 s on 8 vCPUs (Intel Xeon).", "PBEsol single points in our DFT code, with a search for lower electronic states (95 atoms): 213 s on 16 vCPUs (AMD EPYC).", "the phases, bands and saddle relaxed again in LDA, in our DFT code, with steps from PET-MAD (95 atoms): 1,649 s on 8 vCPUs (AMD EPYC).", "tighter LDA relaxations of the phases in our DFT code (95 atoms): 144 s on 8 vCPUs (AMD EPYC).", "LDA single points in our DFT code, with a search for lower electronic states (95 atoms): 210 s on 16 vCPUs (AMD EPYC).", "HSE06 single points in our DFT code, with a search for lower electronic states (95 atoms): 63 s on one H200.", "r²SCAN+rVV10 single points in our DFT code, with a search for lower electronic states, 2 runs (95 atoms): 84 to 114 s each on 16 vCPUs (AMD EPYC)."]}